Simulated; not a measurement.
{"material": "A free film of layered hexagonal (P6₃/mmc) GaN with (0001) faces, 4 layers of cations thick, at its crystal's own lattice, bare", "series": ["A free film of layered hexagonal (P6₃/mmc) GaN with (0001) faces, at its crystal's own lattice, bare. What changes is the thickness.", "A free film of a compound in the phase layered hexagonal (P6₃/mmc) with (0001) faces, 4 layers of cations thick, at its crystal's own lattice, bare. What changes is the compound."], "method": "Plane-wave PAW DFT in VASP 6.6.1, with static nuclei and a 600 eV cutoff, on a neutral periodic film of Ga4N4 with 14 Å of vacuum and a dipole correction. It was cut from the crystal's r²SCAN+rVV10 structure (indexed on a cell of 3.314, 3.314 and 4.694 Å at 90.0°, 90.0° and 120.0°), with a face of 3.314 × 3.314 Å at 60.0°. Energies are on a 3×6 k-mesh that is shifted off Γ. Levels are on a 6×6 one with Γ, which can miss a band's edge, and so are HSE06's energies, as differences from r²SCAN+rVV10's. One-shot HSE06 is HSE06's energy and levels on r²SCAN+rVV10's orbitals, without self-consistency. There is no vibrational energy, substrate or electrode. The learned potential PET-MAD, with an electrostatic term of ours, relaxed 114 arrangements of a face on 1 cut between the layers of cations, with the inside held, and then 10 whole films. With its steps, r²SCAN+rVV10 relaxed 1 structure. No larger cell was searched, and no other phase unless the film fell into it. Every atom was free, with no symmetry. The other functionals' values are single points on that structure and on its crystal's. By our own marks, a film keeps its phase if at most a twentieth of its middle layers' bonds break, as few are new, and as vectors they lie within 0.28 Å of the crystal's on average. A bond that moves by over 1.2 Å counts as broken.", "known_errors": ["r²SCAN+rVV10's bare surface energies, as means over Wulff shapes, against 17 measured on oxides, nearly all by calorimetry on powders: 28% off on average (our mark is 25%), and 7 are too large in size; the changes between them are 79% off (mark 50%), and 37 of 49 go the right way. This missed our marks. The measurements disagree too: monoclinic ZrO2 has 3.45 J/m² by its heat of solution (Radha et al., 2009), and 1.93 by that of adsorbing water (Drazin and Castro, 2015).", "r²SCAN+rVV10's shifts of the outer atoms, against 18 from diffraction on TiO2, Al2O3, MgO and ZnO: 64% off on average (our mark is 40%), and 12 are too large in size; 16 of 18 have the right sign. This missed our marks.", "The crystals' ionisation energies in HSE06, one-shot or self-consistent, against 9 from photoemission on oxides and GaN: 7% off on average (our mark is 10%), and 3 are too large in size; the changes between them are 71% off (mark 50%), and 24 of 27 go the right way. This missed our marks.", "A search with twice the effort, from another seed, found a lower form, by over 0.02 J/m², in 0 of 40 bare films that keep their phase. The largest gain was 0.00 J/m², or 0% of their mean surface energy.", "The records give the forms so found, but a film with no such start may have missed as much.", "In PBEsol, Quantum ESPRESSO's energies for each area differ from VASP's by 1.1% on average, in 82 of our bare films.", "On average over the 22 of our bare GaN films that had both, one-shot HSE06 differs from self-consistent HSE06 by 0.2% in the energy for each area, +0.15 eV (+2.4%) in the ionisation energy and -0.00 eV (-0.1%) in the gap."], "thickness_at_the_crystal's_density_nm": 0.94, "r²SCAN+rVV10_phase": "Of the 10 bonds that its middle has as cut, it has broken 0, and it has made 0 new. As vectors they lie 0.03 Å from the crystal's. The coordination there is 3.5. So it keeps its phase.", "energies": {"about": "The film's energy over that of its crystal, for the area of its two faces, so it's their mean.", "surface_energy_J_per_m2": {"r²SCAN+rVV10": 0.636, "r²SCAN": 0.408, "PBEsol": 0.397, "LDA": 0.527, "one-shot HSE06": 0.317, "HSE06": 0.317, "spread_as_percent_of_the_main_value": 50}, "the_compound's_usual_phase": "wurtzite (P6₃mc)", "the_film's_energy_over_that_phase's_crystal_meV_per_cation": {"r²SCAN+rVV10": 680.3, "r²SCAN": 619.4, "PBEsol": 588.6, "LDA": 643.4, "one-shot HSE06": 588.8, "HSE06": 587.3}, "its_own_crystal's_part_of_that_meV_per_cation": {"r²SCAN+rVV10": 491.3, "r²SCAN": 498.2, "PBEsol": 470.8, "LDA": 486.9, "one-shot HSE06": 494.8, "HSE06": 493.2}}, "r²SCAN+rVV10_stress": {"about": "The film's stress beyond its crystal's, as the mean of its two faces. It's positive where a face would shrink, and x is along the cell's first axis.", "surface_stress_N_per_m": {"xx": 2.14, "yy": 2.13, "xy": -0.01}}, "levels_eV": {"the_top's_vacuum_over_the_bottom's": {"r²SCAN+rVV10": -0.03, "r²SCAN": -0.03, "PBEsol": -0.03, "LDA": -0.03, "HSE06": -0.03}, "about_the_edges": "Against the vacuum beside each face. The film's own edges are its last filled and first empty levels, wherever in the film they lie. The crystal's edges are those of the bulk, placed by the mean potential at the middle layers' cations, so they leave out surface states and confinement.", "the_film's_own_edges": {"r²SCAN+rVV10": {"top": {"ionisation_energy": 5.4, "electron_affinity": 3.26}, "bottom": {"ionisation_energy": 5.43, "electron_affinity": 3.29}, "gap": 2.14}, "one-shot HSE06": {"top": {"ionisation_energy": 5.9, "electron_affinity": 2.95}, "bottom": {"ionisation_energy": 5.93, "electron_affinity": 2.98}, "gap": 2.95}, "HSE06": {"top": {"ionisation_energy": 5.75, "electron_affinity": 2.78}, "bottom": {"ionisation_energy": 5.78, "electron_affinity": 2.81}, "gap": 2.97}}, "the_crystal's_edges": {"r²SCAN+rVV10": {"top": {"ionisation_energy": 5.0, "electron_affinity": 3.15}, "bottom": {"ionisation_energy": 5.02, "electron_affinity": 3.18}, "gap": 1.85}, "one-shot HSE06": {"top": {"ionisation_energy": 5.46, "electron_affinity": 2.83}, "bottom": {"ionisation_energy": 5.49, "electron_affinity": 2.86}, "gap": 2.63}, "HSE06": {"top": {"ionisation_energy": 5.3, "electron_affinity": 2.62}, "bottom": {"ionisation_energy": 5.33, "electron_affinity": 2.65}, "gap": 2.68}}, "a_triplet's_energy_over_this_state_in_r²SCAN+rVV10": "about 4.1. "}, "r²SCAN+rVV10_structure": {"about": "Coordinations are Hoppe's effective ones, with their weighted bond lengths. An anion's charge is Bader's, with its hydrogens'. A face's anions are those down to 1.2 Å under its outer layer of cations.", "space_group_within_0.05_A": "P-3m1", "its_cut_leaves_two_like_faces": true, "the_crystal": {"coordination": 3.5, "bond_A": 1.94, "bader_charge_e": 1.67, "anions": ["2 N on 5 cations at 2.09 Å, -1.67 e"]}, "layers_of_cations_from_the_top": {"coordination": [3.4, 3.5, 3.5, 3.4], "bond_A": [1.933, 1.942, 1.942, 1.934], "bader_charge_e": [1.62, 1.67, 1.67, 1.62]}, "spacings_between_them_A": [2.248, 2.391, 2.249], "their_changes_from_the_crystal's_percent": [-4.2, 1.9, -4.2], "each_face's_anions_and_any_foreign_ones_inside": {"top": ["1 N on 4 cations at 2.01 Å, -1.61 e"], "bottom": ["1 N on 4 cations at 2.01 Å, -1.61 e"]}, "cell_A": [[3.314, 0.0, 0.0], [1.657, 2.87, 0.0], [0.0, 0.0, 21.0]], "fractional_positions": {"N": "0.3317 0.3327 0.6665; 0.6650 0.6660 0.5559; 0.3319 0.3322 0.4440; 0.6654 0.6654 0.3335", "Ga": "0.6650 0.6660 0.6640; 0.3317 0.3326 0.5570; 0.6652 0.6655 0.4431; 0.3321 0.3320 0.3360"}}, "run_times": ["a crystal's r²SCAN+rVV10 relaxation in VASP, with steps from PET-MAD, 2 runs (4 atoms): 391 to 715 s each on 8 vCPUs (AMD EPYC).", "a search of the faces with the learned potential PET-MAD, 2 runs (8 atoms): 53 to 80 s each on 16 vCPUs (Intel Xeon).", "a film's r²SCAN+rVV10 relaxation in VASP, with steps from PET-MAD (8 atoms): 194 s on 8 vCPUs (Intel Xeon).", "a film's single points in VASP, in r²SCAN+rVV10, r²SCAN, PBEsol and the LDA, with Bader's charges by critic2 (8 atoms): 287 s on 8 vCPUs (Intel Xeon).", "a film's r²SCAN+rVV10 single point in VASP, as a triplet (8 atoms): 410 s on 8 vCPUs (Intel Xeon).", "a film's one-shot HSE06 single point in VASP, after one in r²SCAN+rVV10 (8 atoms): 279 s on 8 vCPUs (AMD EPYC).", "a film's HSE06 single point in VASP, after one in r²SCAN+rVV10 (8 atoms): 1,201 s on 16 vCPUs (AMD EPYC).", "a crystal's single points in VASP, in r²SCAN+rVV10, r²SCAN, PBEsol and the LDA, with Bader's charges by critic2, 3 runs (4 atoms): 137 to 389 s each on 8 vCPUs (AMD EPYC).", "a crystal's one-shot HSE06 single point in VASP, after one in r²SCAN+rVV10, 3 runs (4 atoms): 320 to 575 s each on 8 vCPUs (AMD EPYC).", "a crystal's HSE06 single point in VASP, after one in r²SCAN+rVV10, 3 runs (4 atoms): 1,129 to 1,666 s each on 32 vCPUs (AMD EPYC, Intel Xeon)."]}